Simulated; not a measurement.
{"formula": "EuSnSi3O9", "space_group": "P-6c2", "property": "orbital make-up of the electronic states", "method": {"name": "r²SCAN, with Löwdin's projections of the states", "program": "our DFT code", "known_error": "In our tests on 61 crystals, our DFT code and VASP agreed within 0.05 eV on a centre and 1 point on a share nine times in ten, but another choice of orbitals often changes a share by 10 to 60% of itself, and typically moves a centre by 0.1 eV, or by 0.3 for an early metal's d and 0.7 for a metal's p."}, "notes": ["Our DFT code projects the states on free atoms' orbitals, made orthogonal by Löwdin's method, and our own script averages over energy, so counts and shares are approximate.", "A shell's centre is the mean energy of the middle 80% of its filled states, over all its element's atoms, and its marks are the means around their 10% and 90% points. Its count includes its share of the bonds, so a formally empty shell has one too.", "Energies are from the valence-band top, and states are counted down to −12 eV, or −17 for Sn 5s. A shell may have gaps between its marks, so its centre is a mean and needn't be a level. Weight in a distant band can pull a mark far out, and the centre too.", "The shares of the highest filled and the lowest empty state are means over any states that are degenerate with them. Those within 0.3 eV can differ, since a flatter band nearby can outweigh that state.", "The d shell of Eu is wide enough to take in part of the neighbours' states, so its weight in the filled states can be too high.", "These states are calculated without spin–orbit coupling, which would split Eu 4f and Sn 5p, and could mix or swap the make-up of the band edges.", "The remaining notes are on the crystal's structure and ground state.", "r²SCAN can make the volume of a compound of divalent Eu 5% too small.", "r²SCAN puts europium's filled 4f states too high, so the real gap may be much wider than r²SCAN's.", "With spin–orbit coupling a gap in r²SCAN is usually too narrow, so it needn't be nearer the real one than the gap without.", "r²SCAN can choose the wrong magnetic order, or give one to a crystal that really has none."], "caution": "Some of these results are doubtful; see the notes after them.", "structure": {"cell": {"a": 6.609, "c": 9.894}, "sites": [["Eu", "2a", 0, 0, 0], ["Sn", "2c", "1/3", "2/3", 0], ["Si", "6k", 0.4368, 0.0501, 0.25], ["O", "6k", 0.4161, 0.2864, 0.25], ["O", "12l", 0.0872, 0.3956, 0.1133]], "relaxed_in": "r²SCAN", "starting_structure": "a guess, made by putting other elements into another crystal's structure, and relaxing or resizing it with learned potentials"}, "values": {"filled_shells": {"Eu 5d": {"electrons_per_atom": 0.6, "centre_eV": -6.62, "lower_mark_eV": -9.1, "upper_mark_eV": -5.1}, "Eu 4f": {"electrons_per_atom": 7.0, "centre_eV": -0.09, "lower_mark_eV": -0.1, "upper_mark_eV": 0.0}, "Sn 5s": {"electrons_per_atom": 0.6, "centre_eV": -11.16, "lower_mark_eV": -12.6, "upper_mark_eV": -8.4}, "Sn 5p": {"electrons_per_atom": 0.9, "centre_eV": -8.52, "lower_mark_eV": -10.0, "upper_mark_eV": -6.5}, "Si 3p": {"electrons_per_atom": 0.9, "centre_eV": -8.54, "lower_mark_eV": -10.6, "upper_mark_eV": -6.2}, "O 2p": {"electrons_per_atom": 5.0, "centre_eV": -6.74, "lower_mark_eV": -9.9, "upper_mark_eV": -4.9}}, "shares_within_0.3_eV_of_the_valence_band_top_percent": {"Eu 4f": 99}, "shares_within_0.3_eV_of_the_conduction_band_bottom_percent": {"Sn 5s": 19, "Eu 5d": 13, "Eu 4f": 10, "O 2p": 7, "Si 3p": 1, "the rest": 51}, "shares_of_the_highest_filled_state_percent": {"Eu 4f": 98, "O 2p": 1}, "shares_of_the_lowest_empty_state_percent": {"Eu 4f": 32, "Sn 5s": 13, "Eu 5d": 10, "O 2p": 4, "Si 3p": 1, "the rest": 41}, "other_spins_edge_below_the_valence_band_top_eV": 4.32, "other_spins_edge_above_the_conduction_band_bottom_eV": 0.11, "top_and_bottom_have_opposite_spins": false}, "ground_state": {"method": "r²SCAN", "program": "our DFT code", "energy_above_hull_meV_per_atom": 15, "magnetic_order": "ferromagnetic", "kind_of_order_is_decided_in_this_method": false}, "notes_on_the_results": {"notes": ["What a shell has below the lowest energy that is counted, as in the 2s bands of N, O and F, is left out, so its count can be short. That limit may run through a band here, so the marks and centres of Sn 5p and Si 3p may depend on it.", "The rest of the states lies in shells that aren't named, such as most elements' outer s, or in no orbital, as between the atoms. At the conduction-band bottom it is so large that the named shells are a poor description. Most metals' empty p shells aren't projected on, so their neighbours' counts and shares take in part of that weight.", "The remaining notes are on the crystal's structure and ground state.", "Going by its formulas, the lowest mixture of competing phases holds more trivalent Eu than the crystal does. r²SCAN binds that ion too weakly, and so puts the crystal too low against that mixture.", "The magnetic order is undecided, since the lowest states are too close to rank with confidence."]}, "run_times": {"this_property": ["Our DFT code, r²SCAN single point with density of states (28 atoms, 75 k-points, 600-point k-mesh for the density of states, spin-polarised): 94 s on 16 vCPUs (Intel Xeon)."]}}